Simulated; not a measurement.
{"formula": "Al2SnTe", "space_group": "I-42d", "property": "surface energy and band edges", "of": {"face": "(1 0 1)", "terminations": ["half a plane of Al, with Te at 0.70 Å beneath it as cut", "half a plane of Al, with Te at 0.69 Å beneath it as cut"]}, "method": {"name": "r²SCAN+rVV10 on a slab, with HSE06 for the band edges that are marked so", "program": "dft", "known_error": "In our tests on ten faces, ionisation energies were on average 0.4 eV off in HSE06 and 0.8 in r²SCAN, and up to 1.1 and 1.7 too low (MgO), and seven faces' affinities 0.3 and 0.4 eV off on average, and up to 0.9 and 1.2; the surface energy is untested."}, "notes": ["The band edges are the crystal's own, and leave out the face's states in the gap, which either side may hold.", "The cut leaves half of one plane on each side, and a face that ends in a whole plane can have very different values.", "The cut breaks 6.9 Al–Te (2.75 Å) and 2.3 Al–Sn (2.63 Å) bonds per nm², for the two new faces together.", "The slab's two sides differ, so its energy and stress are their means, and any pair of numbers is in the order of the terminations.", "The slab is bare and stoichiometric. A learned potential (PET-OMat) chose its cut and starting positions, from which r²SCAN+rVV10 relaxed it, with its middle held. A reconstruction may have been missed.", "The remaining notes are on the crystal's structure and ground state.", "The gap in r²SCAN+rVV10 is typically 20 to 30% too narrow, by our tests.", "With spin–orbit coupling a gap in r²SCAN+rVV10 is usually too narrow, so it needn't be nearer the real one than the gap without."], "caution": "Some of these results are doubtful; see the notes after them.", "values": {"mean_surface_energy_J_per_m2": 0.76, "ionisation_energy_eV": [5.11, 5.06], "electron_affinity_eV": [3.76, 3.71], "ionisation_energy_hse06_eV": [5.23, 5.18], "electron_affinity_hse06_eV": [3.59, 3.54], "filled_surface_states_above_valence_top_eV": 0.26, "empty_surface_states_below_conduction_bottom_eV": 0.61, "mean_tensile_surface_stress_averaged_over_directions_N_per_m": 0.9, "outer_atoms_move_out_from_slab_middle_A": [{"Al": -1.78}, {"Al": -1.74}]}, "structure": {"cell": {"a": 6.21, "c": 12.451}, "sites": [["Al", "8d", 0.2336, 0.25, 0.125], ["Sn", "4a", 0, 0, 0], ["Te", "4b", 0, 0, 0.5]], "relaxed_in": "r²SCAN+rVV10", "starting_structure": "a calculated one from the Alexandria database", "slab": {"atoms": 64, "thickness_A": 22.2, "surface_cell": {"a": 7.62, "b": 11.63, "gamma": 102.7}}}, "ground_state": {"method": "r²SCAN+rVV10", "program": "dft", "energy_above_hull_meV_per_atom": 82, "magnetic_order": "none"}, "notes_on_the_results": {"notes": ["Relaxing forms new Al–Al bonds of 2.81 Å.", "It moves Al atoms by up to 2.5 Å, so the values are of a face that has rearranged, and may no longer end as it was cut.", "The values leave out spin–orbit coupling, which takes the crystal's gap from 1.34 to 1.17 eV, and can move both band edges.", "Another cut of this face gives 0.75 J/m².", "Another cut of this face, which the learned potential puts about as low or lower, wasn't calculated to the end or failed a check."]}, "run_times": {"this_property": ["The learned potential PET-OMat, first guess at the structure, which DFT may not use (8 atoms): 7 s on 4 vCPUs (Intel Xeon).", "The learned potential PET-OMat, screening and relaxations of candidate slabs, 3 runs (at most 128 atoms): from 52 s (1 face) to 5.0 min (13 faces) on 16 vCPUs (AMD EPYC), summing to 7.2 min.", "r²SCAN+rVV10 relaxation in a fixed cell (24 atoms, 9 k-points, cell with vacuum, 5 steps): 2.5 min on 4 vCPUs (Intel Xeon Platinum 8175M).", "r²SCAN+rVV10 single point, 2 runs: 7 s (8 atoms, 128 k-points) and 76 s (24 atoms, 16 k-points, cell with vacuum) on 4 vCPUs.", "r²SCAN+rVV10 relaxation in a fixed cell, 7 runs (cell with vacuum): from 22 s (24 atoms, 9 k-points, 7 steps) to 63 s (64 atoms, 8 k-points, 5 steps) on 16 vCPUs (AMD EPYC), summing to 5.2 min.", "r²SCAN+rVV10 single point, 17 runs: from 10 s (24 atoms, 9 k-points, cell with vacuum) to 3.4 min (64 atoms, 40 k-points, cell with vacuum) on 16 vCPUs (AMD EPYC), summing to 13 min.", "r²SCAN+rVV10 single point, 5 runs: from 10 s (8 atoms, 60 k-points) to 36 s (16 atoms, 105 k-points) on 4 vCPUs (AMD EPYC), summing to 1.8 min.", "r²SCAN+rVV10 single point with band energies, 4 runs (cell with vacuum): from 46 s (32 atoms, 25 k-points, bands at 16 k-points) to 2.5 min (64 atoms, 15 k-points, bands at 14 k-points) on 16 vCPUs (AMD EPYC), summing to 6.1 min.", "r²SCAN+rVV10 single point with band energies, 2 runs (8 atoms, bands at 1 k-point): 6 s (75 k-points) and 6 s (32 k-points) on 4 vCPUs (AMD EPYC).", "HSE06 single point with band energies (8 atoms, 75 k-points, bands at 5 k-points): 35 s on 16 vCPUs (AMD EPYC).", "HSE06 single point, 4 runs (cell with vacuum): from 49 s (24 atoms, 9 k-points) to 2.5 min (48 atoms, 6 k-points) on 16 vCPUs (AMD EPYC), summing to 6.7 min.", "Together these used 11 vCPU-hours.", "These runs were for 5 cuts of its faces together."]}}